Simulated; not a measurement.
{"formula": "CaSe", "space_group": "Fm-3m", "property": "the bulk modulus, at the volume where the RPA's energy is least", "method": {"name": "the RPA on the bulk modulus, starting from the crystal as relaxed in r²SCAN+rVV10", "program": "VASP 6.6.1; our DFT code", "by_quantity": ["bulk modulus: RPA"], "in_general": "Exact exchange plus correlation in the random-phase approximation (RPA), on r²SCAN's orbitals, at five volumes, without vibrations. The ground state's own method gives the curve's shape. Against measurements listed by Goldzak et al. (2022) and Levämäki et al. (2014), it missed on average by 2% for seven simple insulators, 4% for ten nonmagnetic transition metals and 7% for five soft metals. r²SCAN missed by 3, 8 and 6%. VASP gives the exchange and correlation energies, or our DFT code for a soft metal, and in a check the other repeats them. Our own scripts choose the cells, combine and extrapolate the runs, and fit the curve.", "caveats": ["The error is judged from the energies' scatter and their changes with the settings, and from the error of the volume, on which a modulus depends steeply. It leaves out the RPA's own error."]}, "notes": ["VASP calculated the energy by the RPA, with exact exchange, on r²SCAN's orbitals, at 21.11, 23.33, 25.78, 28.50 and 31.49 Å³ per atom.", "The error is judged from the energies' scatter and their changes with the settings, and from the error of the volume, on which a modulus depends steeply. It leaves out the RPA's own error. The calculations went as far as 125 k-points."], "values": {"bulk_modulus_by_the_RPA_in_GPa": 53}, "structure": {"cell": {"a": 5.909}, "sites": [["Ca", "4a", 0, 0, 0], ["Se", "4b", 0.5, 0.5, 0.5]], "relaxed_in": "r²SCAN+rVV10", "starting_structure": "a measured one from the Crystallography Open Database"}, "notes_on_the_results": {"notes": ["Bulk modulus by the RPA: 53 ± 3 GPa, at zero pressure and without vibrations. That is at 26.05 Å³ per atom, where its energy is least.", "From the same cells r²SCAN+rVV10 gives 54 GPa, at its own 25.78 Å³ per atom, and 52 at the RPA's volume. The two methods' own moduli differ by no more than the error, so this doesn't settle which is the larger.", "At those volumes the RPA's energy lies 221, 55, 0, 30 and 135 meV per atom above the lowest of them, and r²SCAN+rVV10's figures are 199, 46, 0, 41 and 151.", "r²SCAN+rVV10's curve is scaled and tilted to fit the RPA's energies, which scatter about it by 1.3 meV per atom. The symmetry is kept, so nothing here tests whether the crystal is stable."], "on_the_method": {"uncertainty_of_the_calculation": {"bulk modulus": "2.2 GPa"}}}, "run_times": {"this_calculation": ["Our DFT code, r²SCAN+rVV10 relaxation in a fixed cell, 5 runs (2 atoms, 9×9×9 k-mesh, 1 step): 4 to 6 s each on 4 vCPUs, summing to 22 s."]}}